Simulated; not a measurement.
{"formula": "Bi2TeSe2", "space_group": "R-3m", "property": "electric field gradients and quadrupole couplings", "method": {"name": "r²SCAN+rVV10", "program": "dft", "known_error": "In our tests on 74 crystals, 83 quadrupole couplings of various elements lay typically 10% from the measured ones, and within 25% four times in five, though small ones can be far off."}, "notes": ["The gradients are for atoms at rest. Vzz is the tensor's principal value of largest size. A coupling is the size of eQVzz/h, for the isotope's tabulated quadrupole moment Q (Stone, IAEA, INDC(NDS)-0833, 2021, and for Bi arXiv:2503.19488). The gradients are calculated with harder PAW data than usual, which can change the gradients at elements other than Bi by about a tenth.", "Spin–orbit coupling is left out, which can move the gradients at and beside Bi and Te. In our tests it moved some heavy elements' by next to nothing, and Bi's in Bi₂Se₃ by over half.", "The remaining notes are on the crystal's structure and ground state.", "The ground state's two gaps alone don't show whether spin–orbit coupling has inverted the bands.", "Without spin–orbit coupling, the gap in r²SCAN+rVV10 of a compound of Pb, Bi or Po can be far wider than the real one, as it is in PbTe and Bi₂Te₃.", "With spin–orbit coupling a gap in r²SCAN+rVV10 is usually too narrow, unless the bands are inverted, so it needn't be nearer the real one than the gap without."], "caution": "The crystal's structure or ground state is in some doubt; see the notes after the results.", "structure": {"cell": {"a": 4.235, "c": 29.878}, "sites": [["Bi", "6c", 0, 0, 0.4043], ["Te", "3a", 0, 0, 0], ["Se", "6c", 0, 0, 0.2122]], "relaxed_in": "r²SCAN+rVV10", "starting_structure": "a calculated one from the Materials Project"}, "values": {"sites": {"Bi": {"Vzz_1e21_V_per_m2": 2.31, "asymmetry": 0.0, "Vzz_axis": "along c", "isotope": "209Bi", "quadrupole_coupling_size_MHz": 23.5, "highest_NQR_line_MHz": 3.92}, "Te": {"Vzz_1e21_V_per_m2": 16.2, "asymmetry": 0.0}, "Se": {"Vzz_1e21_V_per_m2": -6.19, "asymmetry": 0.0}}}, "ground_state": {"method": "r²SCAN+rVV10", "program": "dft", "energy_above_hull_meV_per_atom": 41, "magnetic_order": "none"}, "notes_on_the_results": {"notes": ["By Löwdin's projections, Bi's p orbital along the axis of Vzz holds 0.80 electrons, and the two across it 0.81 each on average. These counts move charge from anions to cations, so they compare only between sites with like neighbours, and to about 0.03 electron. So small an imbalance says little about the gradient.", "The remaining notes are on the crystal's structure and ground state.", "Another structure of this formula, one from the Materials Project in space group R3m, lies 40 meV per atom below the crystal."]}, "run_times": {"this_property": ["r²SCAN+rVV10 single point with electric field gradients (5 atoms, 338 k-points, 800 eV cutoff): 21 s on 4 vCPUs (AMD EPYC).", "r²SCAN+rVV10 single point (5 atoms, 338 k-points): 24 s on 4 vCPUs (AMD EPYC).", "Together these used 3.0 vCPU-minutes."]}}